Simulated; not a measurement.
{"film": "amorphous In–Ga–Zn oxide (In:Ga:Zn = 1:2:1)", "defect": "one added H", "method": "Plane-wave PAW DFT in VASP 6.6.1, with the potentials In_d, Ga_d_GW, Zn, O and H, at 450 eV, in a periodic amorphous cell of about 72 metal atoms, made self-consistent at the one k-point (¼, ¼, ¼). Each run begins with a rough one in PBEsol, which in a charged cell gives a BRMIX warning, as it starts from neutral atoms. Every run is a single point at a structure that r²SCAN relaxed in our DFT code, in a cell that a learned potential had quenched. A defect's structure is a minimum from a search about one site. It needn't be the lowest there, nor its charge the stable one. The cell has one defect for about 100 O, and a uniform background cancels any charge. Its O are matched to the perfect film's by the least movement, which also names any vacant site, and a distance from the defect is from the nearest of that site and its H. r²SCAN and LAK are meta-GGAs, and HSE06 is a screened hybrid. A quadrupole coupling, as NMR sees it, is C_Q = eQV_zz/h, where V_zz is the largest principal value in size of the electric field gradient at the nucleus, with the atoms at rest and no spin. η is that tensor's asymmetry, from 0 to 1, and near 1 the sign of C_Q means little. Q is 2.85783 for ²H, −25.58 for ¹⁷O, 772 for ¹¹⁵In, 107 for ⁷¹Ga and 122 for ⁶⁷Zn, in mb (Pyykkö, Mol. Phys. 116, 1328, 2018), the last good to 8%. The cores are frozen, so their polarisation is left out. The atoms described are any H, any hydroxyl's O, the nearest metal to any H on metal and, where electrons are trapped, the nearby metal or pair of metals whose spheres gain most s electrons in r²SCAN. Beside an H, those must also match the metals that hold the electrons in our DFT code. If that leaves no O or no metal, the most changed one is added, which is that within 4 Å whose 1s level the defect moves most, up or down. In, Ga and Zn count as bonded to O within 2.65, 2.35 and 2.5 Å, and to H within 2.45, 2.2 and 2.25, and H to O within 1.3.", "film's_making": "The film is modelled by 8 cubic, periodic and stoichiometric cells of 171 atoms, with no surface and no hydrogen of their own. A learned potential cooled each from a melt, at 10 K/ps from 1,900 to 700 K, at no pressure. r²SCAN relaxed the cells to zero pressure, though a cube keeps a shear stress of about 1 GPa, and aged them: it put a vacancy (neutral, and +2) or a proton at each O, or a hydride beside each metal atom, relaxed, undid that and relaxed again, and kept any form that was over 0.04 eV lower with no O–O or metal–metal bond. A wider search can still find lower ones. A sputtered or ALD film isn't made so, and its structure may differ.", "known_errors": "Against PySCF's r²SCAN with all electrons in 11 small molecules, the gradients at In, Ga and Zn were on average 10 to 12% too small with the usual potentials, and 2 to 4% with semicore ones, which free the next s and p shells. With either they were about 4% too small at O, and 3% too large at H. In four cells of amorphous InGaZnO₄, semicore potentials raised In's by 10%, Ga's by 9% and Zn's by 4%. No value here is corrected for that. In five defects' cells with the usual potentials, a cutoff of 600 eV or four k-points moved an element's in r²SCAN by under 1% on average. No larger cell was tried, and no second code has repeated a film.", "lab_check": "Against seven measured couplings of Zn, Ga and O in crystalline oxides and hydroxides, r²SCAN's median miss was 20%, which misses our bar of 15%, LAK's 20% and HSE06's 18%. r²SCAN's were 20 to 26% too small at three Ga, 43% at the one Zn, and up to 17% too large at three O. With semicore potentials, which we tried afterwards, its median miss was 18%. We found none at In or H, or in a film.", "series": "Quadrupole couplings: added H atoms in amorphous In–Ga–Zn oxide (In:Ga:Zn = 1:2:1)", "cell": {"name": "cell 7, site 97", "atoms_with_no_defect": "In18 Ga36 Zn18 O99", "side_Å": 12.81, "film's_density_g/cm³": 5.66}, "charge": "−1", "hydrogen_is": "a hydroxyl", "atoms_within_4_Å_of_the_defect_or_described_below,_by_their_numbers_in_this_cell,_xyz_in_Å": "H 171: 0.00 0.00 0.00; O 81: 0.92 0.19 -0.25; O 145: -1.65 0.66 0.97; Zn 62: -1.48 -1.34 0.96; O 161: -0.69 -1.92 -0.91; Ga 19: 1.15 1.82 0.63; In 13: 0.93 -1.17 -2.25; Zn 68: 2.32 -1.42 0.54; O 72: 0.43 2.90 -0.69; Ga 47: -2.86 1.13 -0.35; O 118: -0.26 0.41 -3.10; O 97: -2.71 -0.22 -1.61; O 110: 0.65 2.03 2.34; Ga 38: 1.21 -1.33 2.62; O 119: -0.61 -1.74 2.62; Zn 61: -0.64 2.27 -2.17; O 99: 1.86 -2.69 -0.97; O 136: 2.79 0.05 -2.07; In 16: -1.50 1.91 2.73; Ga 43: 0.04 -3.64 -0.69; O 104: -2.36 2.58 -1.37; O 115: 2.94 2.31 0.39; O 94: -3.22 -2.25 0.64", "about_this_form": ["Its H is bonded as at charge +1, and metals nearby trap the two further electrons. Except in Ga-rich films with no In, such forms nearly always lie over their site's form at +1 in HSE06, even with the Fermi level at the conduction edge."], "nuclei": [{"nucleus": "²H of atom 171", "is": "a hydroxyl's H", "neighbours_(and_how_many_O_each_metal_has)": "nearest O at 0.973 and 2.03 Å; its O has Ga at 1.87 Å (4 O), Zn at 2.28 Å (3 O), In at 2.41 Å (6 O)", "C_Q_MHz": {"r²SCAN": 0.275, "LAK": 0.275, "HSE06": 0.277}, "η": {"r²SCAN": 0.04, "LAK": 0.04, "HSE06": 0.04}}, {"nucleus": "¹⁷O of atom 81", "is": "a hydroxyl's O", "neighbours_(and_how_many_O_each_metal_has)": "Ga at 1.87 Å (4 O), Zn at 2.28 Å (3 O), In at 2.41 Å (6 O); H at 0.973 Å", "from_the_defect_Å": 0.97, "in_the_perfect_film": "Ga at 1.87 Å (4 O), Ga at 1.88 Å (4 O), Zn at 1.96 Å (4 O)", "moved_from_there_Å": 1.41, "in_the_perfect_film_in_r²SCAN": {"C_Q_MHz": 5.18, "η": 0.93}, "C_Q_MHz": {"r²SCAN": 6.06, "LAK": 6.06, "HSE06": 6.24}, "η": {"r²SCAN": 0.84, "LAK": 0.94, "HSE06": 0.8}}, {"nucleus": "⁷¹Ga of atom 38", "is": "a metal with a share of the trapped electrons", "neighbours": "O at 1.86, 1.98 and 1.99 Å; nearest metal Zn at 2.36 Å", "from_the_defect_Å": 3.17, "in_the_perfect_film": "O at 1.81, 1.88, 1.88 and 1.89 Å; nearest metal Ga at 2.98 Å", "moved_from_there_Å": 0.28, "s_electrons_gained_in_r²SCAN": 0.16, "in_the_perfect_film_in_r²SCAN": {"C_Q_MHz": 19.5, "η": 0.64}, "C_Q_MHz": {"r²SCAN": -27.4, "LAK": -29.1, "HSE06": -29.1}, "η": {"r²SCAN": 0.77, "LAK": 0.74, "HSE06": 0.75}}, {"nucleus": "⁶⁷Zn of atom 68", "is": "a metal with a share of the trapped electrons", "neighbours": "O at 1.97, 2.03 and 2.28 Å; nearest metal Ga at 2.36 Å", "from_the_defect_Å": 2.78, "in_the_perfect_film": "O at 1.89, 1.95, 1.96 and 2.11 Å; nearest metal Ga at 2.98 Å", "moved_from_there_Å": 0.61, "s_electrons_gained_in_r²SCAN": 0.08, "in_the_perfect_film_in_r²SCAN": {"C_Q_MHz": 23.6, "η": 0.93}, "C_Q_MHz": {"r²SCAN": 28.4, "LAK": 29.7, "HSE06": 29.8}, "η": {"r²SCAN": 0.23, "LAK": 0.27, "HSE06": 0.29}}], "other_atoms_within_4_Å": {"columns": "the atom (and its neighbours), its distance from the defect in Å, C_Q in MHz in the perfect film in r²SCAN, the same here in r²SCAN, LAK and HSE06, and η here in r²SCAN", "rows": ["O 145 (InGaZn) 2.03 4.63 4.34 4.04 4.52 0.20", "Zn 62 (4 O) 2.21 14.9 15.4 15.7 -15.9 1.00", "O 161 (In2GaZn) 2.23 2.84 2.52 2.47 2.55 0.96", "Ga 19 (4 O) 2.24 19.0 -19.3 -19.4 -20.2 0.17", "In 13 (6 O) 2.70 124 -164 -162 -172 0.59", "O 72 (Ga2Zn) 3.01 4.82 3.15 3.01 3.26 0.34", "Ga 47 (4 O) 3.09 11.3 8.8 8.8 9.2 0.78", "O 118 (InGa2Zn) 3.14 2.32 2.26 2.07 2.41 0.47", "O 97 (InGa2) 3.17 5.61 5.91 5.62 6.09 0.41", "O 110 (InGaZn) 3.17 5.23 5.35 5.00 5.53 0.42", "O 119 (InGaZn) 3.20 5.23 4.88 4.60 5.01 0.47", "Zn 61 (4 O) 3.20 21.7 24.2 24.5 24.6 0.63", "O 99 (In2GaZn) 3.41 -1.07 -0.76 -0.68 -0.77 0.72", "O 136 (InGa2, was InGa2Zn) 3.48 3.19 5.52 5.22 5.73 0.40", "In 16 (6 O) 3.66 -142 -109 -108 -114 0.41", "Ga 43 (5 O) 3.70 18.8 19.2 19.4 20.0 0.37", "O 104 (InGaZn) 3.75 3.85 4.02 3.81 4.10 0.60", "O 115 (Ga3Zn) 3.76 3.41 3.54 3.38 3.60 0.28", "O 94 (In2Zn2) 3.98 -2.50 -2.16 -2.07 -2.21 0.33"]}, "run_times": ["r²SCAN ground state, with core levels and field gradients, in VASP, 2 runs (171 to 172 atoms): 465 to 662 s each on 16 vCPUs (AMD EPYC).", "LAK ground state, with core levels and field gradients, in VASP (172 atoms): 666 s on 16 vCPUs (Intel Xeon).", "HSE06 ground state, with core levels and field gradients, in VASP (172 atoms): 3,431 s on 16 vCPUs (AMD EPYC)."]}